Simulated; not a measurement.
{"formula": "SrBiNpO6", "space_group": "P-31c", "property": "relaxed structure and formation energy", "method": {"name": "r²SCAN", "program": "dft", "known_error": "On compounds of Pa to Cm in our tests, with or without rVV10, it missed over 50 measured formation enthalpies by 0.07 to 0.08 eV per atom and 147 volumes by 2.2% on average."}, "notes": ["A learned potential took the relaxation's first steps, and DFT finished it. No distortion of lower symmetry was looked for, except any that an order of spins or orbitals brings, so the crystal may be unstable against one.", "The values with spin–orbit coupling rest on a further run, with no atom moved. All the others leave it out. With Pa to Cm we haven't tested the coupling's effect on the formation energy against measurement, and it can differ much between functionals and between programs.", "The hull is built from a list of measured and predicted phases of these elements, in the same method. Most of those were relaxed by a learned potential and then loosely by DFT, which in a few left the potential's cell as it was.", "In our tests the cohesive energies of Th to Cm missed by up to 1 eV per atom.", "Without spin–orbit coupling, which lowers free atoms of Tl, Pb, Bi and Po, the cohesive energy is too high.", "Our list of phases has no other structure of this formula, so none was compared.", "Neptunium has no stable isotope, so this crystal is radioactive.", "Where empty 5f levels set the gap, that in r²SCAN can be far narrower than a hybrid functional's, and we haven't tested it against measurement.", "With spin–orbit coupling a gap in r²SCAN is usually too narrow, so it needn't be nearer the real one than the gap without."], "values": {"formation_energy_eV_per_atom": -2.436, "energy_above_hull_meV_per_atom": 114, "cohesive_energy_eV_per_atom": 5.27, "band_gap_eV": 1.38, "gap_is_direct": false, "least_direct_gap_eV": 1.4, "density_g_per_cm3": 6.98, "volume_Å3_per_atom": 16.64, "magnetic_order": "none", "formation_energy_with_spin_orbit_eV_per_atom": -2.422, "band_gap_with_spin_orbit_eV": 1.16, "least_direct_gap_with_spin_orbit_eV": 1.16, "dimensions_of_bonding": 3, "is_polar": false, "nearest_neighbours_Å": {"Np–O": 2.02, "Bi–O": 2.34, "Sr–O": 2.56}, "neighbours": {"Sr": "6 O at 2.56 Å [SrO₆ octahedron, angles 87 to 93°]", "Bi": "6 O at 2.34 Å [BiO₆ octahedron, angles 71 to 100°]", "Np": "6 O at 2.02 Å [NpO₆ octahedron, angles 84 to 94°]", "O": "1 Np at 2.02 Å, 1 Bi at 2.34 Å and 1 Sr at 2.56 Å"}, "shortest_distances_of_other_pairs_Å": {"Bi–Np": 3.41}, "lowest_mixture_of_other_formulas": [{"formula": "SrNpO4", "space_group": "Pbcm", "share_of_atoms": 0.667, "formation_energy_eV_per_atom": -3.276, "structure_is_by_analogy": true}, {"formula": "BiO2", "space_group": "C2/c", "share_of_atoms": 0.333, "formation_energy_eV_per_atom": -1.1, "structure_is_from": "the Materials Project"}], "energy_above_that_mixture_meV_per_atom": 114}, "structure": {"cell": {"a": 5.902, "c": 9.929}, "sites": [["Sr", "2b", 0, 0, 0], ["Bi", "2c", "1/3", "2/3", 0.25], ["Np", "2d", "2/3", "1/3", 0.25], ["O", "12i", 0.04, 0.383, 0.6402]], "relaxed_in": "r²SCAN", "before_relaxation": {"source": "a calculated one from the Alexandria database", "space_group": "P-31c", "cell": {"a": 5.925, "c": 10.186}, "sites": [["Sr", "2b", 0, 0, 0], ["Bi", "2c", "1/3", "2/3", 0.25], ["Np", "2d", "2/3", "1/3", 0.25], ["O", "12i", 0.0401, 0.3827, 0.6412]]}}, "notes_on_the_results": {"notes": ["Through its 6 O, Sr shares corners with 6 Bi and 6 Np. Through its 6 O, Bi shares edges with 3 Np, and corners with 6 Sr. Through its 6 O, Np shares edges with 3 Bi, and corners with 6 Sr.", "The formation energy is relative to fcc Sr (ferromagnetic in r²SCAN, unlike the real metal; the moments lower that metal by about 8 meV per Sr atom), rhombohedral Bi, α-Np and O₂ molecules.", "No moments survive from a start with parallel spins.", "The band gap is indirect, from M to Γ. The least direct gap lies at M.", "Spin–orbit coupling changes the gap by at most a third, and on average narrows the direct gaps by under a third of the least one, so the bands are taken not to be inverted by it."]}, "run_times": {"relaxation_and_ground_state": ["The learned potential PET-OMat, first guess at the structure, which DFT may not use (18 atoms): 10 s on 4 vCPUs (Intel Xeon).", "r²SCAN single point, 3 runs (18 atoms): from 7 s (32 k-points) to 56 s (48 k-points, spin-polarised) on 4 vCPUs (AMD EPYC), summing to 1.7 min.", "r²SCAN single point (18 atoms, 48 k-points, spin-polarised): 45 s on 16 vCPUs (AMD EPYC).", "r²SCAN relaxation (18 atoms, 48 k-points, 5 steps): 29 s on 4 vCPUs (AMD EPYC).", "r²SCAN single point with band energies (18 atoms, 48 k-points, bands at 51 k-points): 7 s on 16 vCPUs (AMD EPYC).", "r²SCAN single point with band energies, 2 runs (18 atoms, 48 k-points): 15 s (bands at 23 k-points) and 27 s (bands at 22 k-points) on 4 vCPUs (AMD EPYC).", "r²SCAN+SOC single point with band energies, 2 runs (18 atoms, 32 k-points): 35 s (bands at 9 k-points) and 4.4 min (with a search for the band edges over many further k-points) on 16 vCPUs (AMD EPYC).", "Together these used 1.8 vCPU-hours."]}}